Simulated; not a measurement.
{"formula": "Cs3PrHo2S6", "space_group": "C2/m", "property": "band gap", "method": {"name": "HSE06, without phonons or spin–orbit coupling", "program": "our DFT code", "known_error": "In our tests on six semiconductors with 4f electrons in the core, HSE06's gap was narrower than the measured one, mostly an edge of absorption, by 0.35 eV on average and by up to 0.6."}, "notes": ["HSE06's band edges were sought on its k-mesh, at points where the ground state's bands lie at or near their edges, and where its own levels pointed to a narrower gap. So a place that symmetry doesn't fix is usually taken from those bands, and is only rough.", "Real 4f levels can lie within the gap, and absorb light below it.", "Coordinates of k are in the reciprocal axes of the conventional cell.", "The remaining notes are on the crystal's structure and ground state.", "Pr and Ho are calculated as trivalent, with their 4f electrons held in the core, so those moments and levels are left out. Their PAW files are pslibrary's, regenerated with an added f projector that was set by agreement with VASP."], "structure": {"cell": {"a": 7.108, "b": 12.311, "c": 8.375, "beta": 106.44}, "sites": [["Cs", "2a", 0, 0, 0], ["Cs", "4g", 0, 0.3355, 0], ["Pr", "2d", 0, 0.5, 0.5], ["Ho", "4h", 0, 0.1668, 0.5], ["S", "4i", 0.2157, 0, 0.6838], ["S", "8j", 0.2345, 0.3272, 0.6849]], "relaxed_in": "r²SCAN+rVV10", "starting_structure": "a calculated one from the Alexandria database"}, "values": {"band_gap_eV": 2.99, "gap_type": "indirect", "valence_top_at": "Γ", "conduction_bottom_at": "zone-boundary point k = (0, 1, 0)", "least_direct_gap_eV": 3.31, "least_direct_gap_at": "near k = (0.5, 0.39, −0.5)"}, "ground_state": {"method": "r²SCAN+rVV10", "program": "our DFT code", "energy_above_hull_meV_per_atom": 8, "band_gap_eV": 2.4, "magnetic_order_without_4f_moments": "none"}, "run_times": {"this_property": ["Our DFT code, HSE06 single point with band energies (12 atoms, 30 k-points, bands at 6 k-points): 3.5 min on 16 vCPUs (Intel Xeon)."]}}